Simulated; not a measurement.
{"fragment": "Rh(C2H4)2Cp", "formula": "RhC9H13", "covered_by": "H*, 20 in the cell, or 11.2 a nm²", "abbreviations": {"Cp": "cyclopentadienyl, C5H5"}, "face": "Rh(211)", "about": "Part of a network of reactions for the thermal atomic layer deposition of Rh on itself. The slab was cut from the crystal at rev-vdW-DF2's lattice (a = 3.811 Å), and is 8.4 Å thick, with its lowest 50% of atoms held. It has (111) terraces three atoms wide, between (100) steps. In rev-vdW-DF2's tests of this slab with Cl, CO and an adatom, a finer k-mesh than the energies' moved an energy of adsorption by up to 0.02 eV (1.3%), a wider cell (where the site was the same) by 0.006 eV (0.4%), and more held layers by 0.03 eV (1.7%), where the percentages are of those energies' mean size. The clean slab has no moment in rev-vdW-DF2, but r²SCAN+rVV10 has a magnetic state that is 2 meV an atom lower, which isn't used.", "method": "Plane-wave PAW DFT in our DFT code. rev-vdW-DF2 made the structures and vibrations, from starts that learned potentials proposed, and r²SCAN+rVV10, optB88-vdW and RPBE are single points on those structures. optB88-vdW is close kin to rev-vdW-DF2, so their agreement shows little. RPBE has no dispersion, so it binds large fragments too weakly, to the slab and to each other. A star marks what is adsorbed. Energies are electronic, with no zero-point energy unless they say so. PET-MAD ran with D3 dispersion. The slab is Rh120, with its lowest 60 atoms held, in a cell of 1.78 nm² by 27.5 Å, with a dipole correction. Its k-mesh is 2×2 shifted for structures and 2×2 shifted for energies, which are extrapolated from a Gaussian smearing of 0.2 eV. Each energy had a search for lower electronic states. rev-vdW-DF2's also tested for a magnet, and the other methods have spin only where it found one. In a bond or a structure the slab's atoms are marked (s) and the layer's (l), and z is from the slab's highest atom under the layer alone. Atoms count as bonded within 1.22 times the sum of their covalent radii plus 0.1 Å, and hollows of different stacking aren't told apart. Wavenumbers are with the slab held still, so by the reduced mass the stretch of a bond to one of its atoms is too low, by up to about half where that atom is much the lighter. The layer is held still too, so the stretch of a heavy atom's bond to one of its light atoms can be several times too low. The layer's copies are spectators, and whatever the equation names is added to them. Every structure has that same count, which stay whole on the slab but are arranged anew, and its energy is taken against the layer alone, as its own search arranged it, which needn't be the lowest way. What is added can squeeze the spectators into the rest of a small cell, which can cost more than on a wide face at this coverage. Only a metal atom that is added, bare or in a complex, may bond to spectators, and not if one of its ligands is their like. Any other bond to one counts as another species, and so as another step. Whether such a layer would form, or last at a process's temperature, isn't tested here.", "the_layer_alone_in_rev-vdW-DF2": {"copies_by_their_bonds": {"H to 2 Rh": 10, "H to 3 Rh": 10}}, "known_errors": ["Against 9 binding energies of H, O and small molecules on Ru, Rh and Ir, derived from measurements, the mean absolute error was 0.33 eV (29% of the mean size) in rev-vdW-DF2, 0.49 (43%) in r²SCAN+rVV10, 0.33 (29%) in optB88-vdW and 0.29 (25%) in RPBE. In rev-vdW-DF2, all of them were too strong. RPBE's error is mostly that of NH₃ and two alkanes, which it binds too weakly or not at all. In rev-vdW-DF2, 7 differences between them of over 0.2 eV (0.61 on average) were 25% off, and 100% had the right sign. So rev-vdW-DF2 missed our pass mark (0.2 eV and 25%, with differences under 50% off and 85% right in sign). Trends between faces are barely tested. No measured case had a halogen, a precursor or a large ligand, or was on Mo or a compound.", "In all 26 whole reactions that were checked against tabulated enthalpies (of metal halides, carbonyls and RuO₄), all four methods put the way from the gaseous precursor to the film too far uphill, by a mean 1.6 to 1.9 eV a molecule (47% to 57% of the mean size). Their spread doesn't show this error, and how it's shared among the steps is unknown.", "That check is of clean faces. Among spectators only two values were checked, water's binding among O on Ru and CO's barrier to burning among O on Rh (with 0.44 of a layer, against the measured 0.5), and the mean absolute error was 0.18 eV (20% of the mean size) in rev-vdW-DF2, 0.33 (37%) in r²SCAN+rVV10, 0.18 (21%) in optB88-vdW and 0.27 (30%) in RPBE. These are too few for a pass.", "A lower arrangement may exist. A fragment that is no step's reactant has seldom had such a start.", "Of 161 random states and tops on covered faces, a search twice as long from another seed found one lower by over 0.1 eV for 29 (18%), by 1.12 eV at most, and only a higher one for 25. It found one for 1 of the 2 that had none.", "In 14 random cases with no spin in the narrower cells, VASP's r²SCAN+rVV10 gave the saddles' heights over their two ends within 0.008 eV of this program's on average (1.0% of their mean size), and 0.04 eV at worst."], "search": "The learned potential PET-MAD relaxed 56 starts, and then 32 changes to the lowest. The starts brought the free molecule down onto the layer or into a hole in it, or took its poses from the clean face, so a lower form may lie behind a barrier. One more had DFT's state on the clean face, held while the spectators settled. Another learned potential relaxed the lowest again. DFT relaxed 7 of the proposed structures. The given state is from one that was taken from the path of a step.", "reaction": "Rh(C2H4)2Cp(g) → Rh(C2H4)2(Cp)*", "its_energy_eV": {"covered": {"rev-vdW-DF2": -2.26, "r²SCAN+rVV10": -2.9, "optB88-vdW": -2.03, "RPBE": 0.72, "range": "3.62 eV, 183% of their mean size (0.87 eV without RPBE)", "signs": "differ, but only by RPBE's"}, "clean": {"rev-vdW-DF2": -2.97, "r²SCAN+rVV10": -3.5, "optB88-vdW": -2.9, "RPBE": -0.26}}, "rise_from_the_clean_face_eV": {"rev-vdW-DF2": 0.71, "r²SCAN+rVV10": 0.6, "optB88-vdW": 0.87, "RPBE": 0.99, "range": "0.39 eV, 49% of their mean size (0.27 eV without RPBE)", "signs": "agree"}, "entrance": "PET-MAD pressed the molecule through the layer onto the slab and lifted it off in several ways, and DFT relaxed only the highest point of the lowest one or two, with the height of its centre held and springs that keep its bonds from stretching far, which can raise it. A point whose layer then moved by over 0.8 Å is passed over, so the easiest way in may be lower. It lay 3.5 Å from the slab, and at -0.44 eV against the free molecule in rev-vdW-DF2. So no clear barrier over the gas was seen, but the potential may hide one further in.", "in_rev-vdW-DF2": {"bonded": "Rh to 5 Rh; C to 1 Rh (×6)", "bonded_on_the_clean_face": "Rh to 5 Rh; C to 1 Rh (×5)", "bonds_to_the_slab_Å": {"Rh1–Rh(s)": [2.64, 2.68, 2.7, 2.83, 2.84], "C2–Rh(s)": [2.46], "C8–Rh(s)": [2.1], "C16–Rh(s)": [2.13], "C18–Rh(s)": [2.15], "C20–Rh(s)": [2.21], "C22–Rh(s)": [2.19]}, "own_bonds_Å": {"Rh1–C2": 2.2, "Rh1–C5": 2.14, "C2–C5": 1.42, "Rh1–C11": 2.24, "C8–C11": 1.46, "Rh1–C14": 2.3, "C14–C16": 1.49, "C16–C18": 1.49, "C18–C20": 1.46, "C14–C22": 1.49, "C20–C22": 1.44}, "bader_charge_e": -0.12, "bader_charges_e": {"Rh1": 0.29, "C2": -0.16, "C5": -0.08, "C8": -0.11, "C11": -0.09, "C14": -0.1, "C16": -0.09, "C18": -0.09, "C20": -0.1, "C22": -0.07}, "work_function_eV": {"the_layer_alone": 5.7, "with_it": 4.69}, "wavenumbers_cm-1": "70 84 107 114 122 124 143 147 173 173 222 270 300 335 346 355 379 411 470 507 571 606 662 721 730 738 778 799 806 817 855 895 906 911 917 928 931 949 956 987 996 1018 1041 1091 1170 1173 1181 1199 1226 1240 1321 1325 1365 1391 1429 1442 2654 2937 2949 2964 2984 3020 3031 3047 3051 3065 3072 3084 3098", "to_the_nearest_spectators_Å": ["H17–H(l) 2.21", "C22–H(l) 2.52", "H9–H(l) 2.60"], "structure_Å": "Rh1 0.00 0.00 0.91; C2 -0.46 -1.83 2.04; H3 -0.51 -2.81 1.49; H4 -1.26 -1.69 2.77; C5 0.84 -1.35 2.35; H6 1.02 -0.86 3.31; H7 1.72 -1.84 1.91; C8 -2.73 0.76 2.10; H9 -3.37 1.64 2.24; H10 -3.21 -0.17 2.42; C11 -1.33 0.93 2.46; H12 -0.97 0.35 3.32; H13 -1.02 1.98 2.51; C14 1.44 1.53 1.85; H15 0.98 1.29 2.82; C16 1.24 2.96 1.45; H17 0.27 3.43 1.64; C18 2.46 3.72 1.80; H19 2.37 4.62 2.42; C20 3.50 2.72 2.07; H21 4.43 2.95 2.59; C22 2.92 1.41 1.97; H23 3.37 0.54 2.44; Rh(s) 0.24 -1.52 -1.46; Rh(s) -0.30 1.09 -1.47; Rh(s) 2.10 0.18 -0.74; Rh(s) -1.86 -1.95 0.02; Rh(s) -2.46 0.65 0.02; Rh(s) 1.52 2.84 -0.66; Rh(s) 3.37 4.56 0.04; Rh(s) 3.93 1.88 0.08; H(l) -1.31 3.11 0.14; H(l) 5.03 0.73 0.78; H(l) -4.78 2.93 0.47"}, "doubts": ["Some of these results are doubtful; see the notes after them."], "notes_on_the_results": {"doubts": ["Rh(C2H4)2(Cp)* has a ring that lies on the surface, and holds its Rh by only one carbon, so it's well on the way to splitting.", "In rev-vdW-DF2 2 of 7 starts of Rh(C2H4)2(Cp)* didn't stay as they were. The lowest of those became Rh(C2H4)2* + (Cp)*, 0.72 eV below the given state, which may be short-lived.", "Rh(C2H4)2(Cp)* on the clean face has a ring that lies on the slab, and holds its Rh by only one carbon, so it's well on the way to splitting.", "In rev-vdW-DF2 3 of 4 starts of Rh(C2H4)2(Cp)* on the clean face didn't stay as they were. The lowest of those became Rh(C2H4)* + (Cp)* + C2H4*, 1.59 eV below the given state, which may be short-lived."]}, "run_times": ["a search for a fragment's layers with the learned potential PET-MAD (162 atoms): 3,652 s on 16 vCPUs (AMD EPYC).", "anneals by molecular dynamics, and relaxations with a learned potential, and not DFT (140 atoms): 106 s on one shared H100.", "relaxations with a learned potential, and not DFT, 2 runs (140 to 163 atoms): 1 to 3 s each on one shared H100.", "rev-vdW-DF2 relaxation of a slab in our DFT code, 11 runs (140 to 163 atoms): 114 to 1,598 s each on 16 vCPUs (AMD EPYC, Intel Xeon).", "rev-vdW-DF2 single point on a slab in our DFT code, with a search for lower electronic states, 7 runs (140 to 163 atoms): 77 to 1,601 s each on 16 vCPUs (AMD EPYC, Intel Xeon).", "a search for a fragment's poses with the learned potential PET-MAD (143 atoms): 2,230 s on 16 vCPUs (AMD EPYC).", "a search for a fragment's poses among spectators with the learned potential PET-MAD (163 atoms): 2,086 s on 16 vCPUs (Intel Xeon).", "a search for spectators' places around a held fragment with the learned potential PET-MAD (163 atoms): 168 s on 16 vCPUs (AMD EPYC).", "r²SCAN+rVV10 single point on a slab in our DFT code, with a search for lower electronic states, 4 runs (140 to 163 atoms): 224 to 822 s each on 16 vCPUs (AMD EPYC, Intel Xeon).", "optB88-vdW single point on a slab in our DFT code, with a search for lower electronic states, 4 runs (140 to 163 atoms): 86 to 282 s each on 16 vCPUs (AMD EPYC, Intel Xeon).", "RPBE single point on a slab in our DFT code, with a search for lower electronic states, 4 runs (140 to 163 atoms): 63 to 228 s each on 16 vCPUs (AMD EPYC, Intel Xeon).", "rev-vdW-DF2 force constants of an adsorbate by finite differences in our DFT code, 4 runs (163 atoms): 1,616 to 5,728 s each on 16 vCPUs (AMD EPYC, Intel Xeon).", "rev-vdW-DF2 relaxation with a molecule's height held in our DFT code, with the learned potential PET-MAD choosing the steps, 2 runs (163 atoms): 924 to 1,880 s each on 16 vCPUs (AMD EPYC, Intel Xeon)."]}